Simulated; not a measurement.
{"formula": "Sr2PtGa", "space_group": "R3m", "property": "optical response and colour of a metal", "method": {"name": "r²SCAN+rVV10", "program": "dft", "known_error": "In our tests on 21 metals, its reflectance near 633 nm missed the measured one by 4 percentage points in the median, but by 19 to 28 in copper, TiN and AuAl₂, and in an earlier test by 38 in VN."}, "notes": ["The spectrum is that of independent particles, without local fields or spin–orbit coupling. The free electrons' damping isn't calculated, but taken as 0.1 eV. The transitions between bands are smeared by 0.1 eV, and their lifetimes, which would smooth peaks and dips, are left out.", "A reflectance is a flat surface's at normal incidence, and the colour is that of its mirror reflection in daylight. They and ε are means over polarisations. The film is free-standing and has that mean ε, and the sunlight is AM1.5G. The sphere is far smaller than the wavelength, and a value for a range is a mean over photon energy. The dip is the lowest clear local minimum from 390 to 750 nm, and its place is only rough.", "Local fields would change ε most for light polarised perpendicular to its layers.", "The lowest plasmon is taken as the first energy at which ε₁ rises through zero with an ε₂ under 2, or under 5 if that zero is sharp. The strongest peak of energy loss can lie far higher."], "values": {"unscreened_plasma_energy_of_free_electrons_eV": 4.21, "least_unscreened_plasma_energy_over_polarisations_eV": 3.51, "polarisation_of_plasmon_and_onset": "across c", "lowest_plasmon_eV": 6.94, "interband_onset_eV": null, "reflectance_percent": {"450 nm": 51, "550 nm": 47, "633 nm": 59, "650 nm": 58}, "permittivity_at_633_nm": {"ε1": -6.6, "ε2": 7.5}, "dip_in_reflectance": {"wavelength_nm": 560, "reflectance_percent": 46}, "interband_ε2": {"0.5 eV": 46, "0.75 eV": 24, "1 eV": 13, "1.25 eV": 10, "1.5 eV": 11, "2 eV": 6.3, "3 eV": 2.9, "5 eV": 3.0}, "plasmonic_quality_−ε1/ε2_at_633_nm": 0.89, "colour_CIELAB": {"L*": 76, "a*": 6, "b*": 0, "C*": 6}, "sunlight_absorbed_by_an_opaque_piece_percent": 40, "daylight_through_a_10_nm_film_percent": 51, "width_of_hyperbolic_range_eV": 0.0, "absorption_of_a_small_sphere_in_water_um2_per_um3": {"400 to 700 nm": 43, "700 to 1350 nm": 12}, "mean_interband_ε2_from_800_to_2500_nm": 19}, "structure": {"cell": {"a": 4.386, "c": 23.987}, "sites": [["Sr", "3a", 0, 0, 0], ["Sr", "3a", 0, 0, 0.1687], ["Pt", "3a", 0, 0, 0.4176], ["Ga", "3a", 0, 0, 0.751]], "relaxed_in": "r²SCAN+rVV10", "starting_structure": "a calculated one from the Alexandria database"}, "ground_state": {"method": "r²SCAN+rVV10", "program": "dft", "energy_above_hull_meV_per_atom": 22, "magnetic_order": "none"}, "notes_on_the_results": {"notes": ["The free electrons' plasma energy is 4.21 eV (4.5 across c and 3.5 along c). The plasmon is given for light polarised across c, where the crystal conducts best. That polarisation's ε₁ first rises through zero at 4.17 eV, but with an ε₂ of 2.6 that is too damped to count as a plasmon. With such a loss a zero counts only if its width is under a fifth of its energy, and this one's width is 1.12 eV. The lowest zero that is sharp, or has little loss, is the plasmon at 6.94 eV. By axis, the lowest plasmons are: 6.94 eV (a zero at 4.17 eV is too damped) across c and none under 8 eV (a zero at 2.28 eV is too damped) along c.", "Up to 8 eV, the mean ε₂ of the transitions between bands has a local peak of 4.0 at 3.7 eV. For light polarised across c, the ε₂ of the transitions between bands is already over 1 at 0.3 eV, the lowest energy that is looked at, so no onset is given. A clear window, in which it stays under 1 just above the plasmon, is looked for only where the plasmon lies under 5 eV.", "At 633 nm, by axis, ε is −8.8 + 9.2i across c and −2.3 + 4.1i along c. Depending on the polarisation, it reflects 66% across c and 44% along c, a contrast of 22 points.", "Between 0.5 and 5 eV, a small sphere of it in water absorbs with its most prominent peak at 2.91 eV, where its cross-section for each volume is 91 μm² per μm³ and ε is −3.1 + 2.4i for the polarisation that absorbs most. The sphere's plasmon needs ε₁ near −3.5 and a small ε₂.", "From 2.28 eV to 4.16 eV, ε₁ is negative for one polarisation and positive for another, and that is the widest of several such stretches. But to count as hyperbolic it has to be larger in size than ε₂ in both, and no such range is 0.05 eV wide. Within that stretch it comes nearest at 2.64 eV, where ε is −6.1 + 4.1i across c and 2.3 + 2.8i along c."]}, "run_times": {"this_property": ["r²SCAN+rVV10 single point with independent-particle optics (4 atoms, 500 k-points, 52 empty bands, k·p interpolation between the k-points): 19 min on 4 vCPUs (AMD EPYC)."]}}